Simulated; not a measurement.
{"formula": "MnAlF5", "space_group": "Cmcm", "property": "vacancy", "of": {"defect": "Mn vacancy", "charge": 0}, "method": {"name": "r²SCAN+U (U = 1.7 eV on Mn) supercell, relaxed in a fixed cell", "program": "dft", "known_error": ""}, "notes": ["It is in an antiferromagnetic supercell of 84 atoms that repeats every 10.2 Å.", "With a U, the energy of elemental Mn has a shift that is fitted to measured formation enthalpies.", "In the compound the chemical potential of Mn is at most its element's, and wherever it is lower, the vacancy costs less by as much.", "Only the neutral defect was calculated, though in a crystal with a gap a charged one may cost less.", "The remaining notes are on the crystal's structure and ground state.", "In our tests on five chlorides and bromides, the gap in r²SCAN with a U was up to 1.5 eV too narrow. We have tested no fluoride, whose gap may be several eV too narrow.", "r²SCAN+U can choose the wrong magnetic order, or give one to a crystal that really has none."], "structure": {"cell": {"a": 3.59, "b": 9.897, "c": 9.52}, "sites": [["Mn", "4a", 0, 0, 0], ["Al", "4c", 0, 0.2952, 0.25], ["F", "4c", 0, 0.8079, 0.25], ["F", "8f", 0, 0.1712, 0.1165], ["F", "8f", 0, 0.4279, 0.1154]], "relaxed_in": "r²SCAN+U (U = 1.7 eV on Mn)", "starting_structure": "a measured one from the Crystallography Open Database"}, "values": {"formation_energy_with_its_atom_put_in_its_element_eV": 6.98, "element_as": "Mn's fitted energy", "change_of_net_moment_muB": 3.0}, "ground_state": {"method": "r²SCAN+U", "program": "dft", "energy_above_hull_meV_per_atom": 12, "magnetic_order": "antiferromagnetic"}, "notes_on_the_results": {"notes": ["Relaxing moves the nearest atoms: 6 F by 0.01 to 0.39 Å outwards. The distances that shorten by 0.4 Å or more, to under 3.6 Å, are 2 F–F from 3.59 to 2.82 Å, 6 F–F from 3.59 to 3.06 Å, 2 F–F from 3.94 to 3.37 Å, 2 F–F from 4.19 to 3.56 Å and 2 F–F from 3.97 to 3.57 Å.", "The crystal's gap in r²SCAN+U is 4.90 eV, and the vacancy leaves 2.0 empty states in it, about 0.6 eV above the valence band, and 8.0 empty states in it, about 3.2 eV above the valence band, and 2.0 empty states in it, about 4.2 eV above the valence band. Its filled levels lie up to about 0.3 eV above the valence band.", "If Mn's charge in the crystal is +2, as was assumed, its vacancy leaves two holes. A U can hold them on single atoms, so relaxations were started with them on chosen atoms, and with none chosen. In the lowest, they go mainly to 2 Mn at 3.6 Å from the empty site. The moment within those atoms' spheres is 3.3 μB, against 4.2 in the crystal. Every start ended in that state. No start put a lone hole on a single anion. Other placements may be lower.", "A learned potential (PET-OMat) finds the crystal itself ready to distort, which may be its own error, so DFT started from the undistorted crystal. There was no general search for other minima, and one may be lower. Four further starting structures for DFT had a new bond between two of the vacancy's anions, or one anion moved into the empty site. Those gave no clearly lower form."]}, "run_times": {"this_property": ["The learned potential PET-OMat, relaxations of a supercell with a vacancy (83 atoms, 1 defect position): 86 s on 16 vCPUs (Intel Xeon).", "r²SCAN+U relaxation in a fixed cell, 4 runs (8 k-points, spin-polarised): from 5 s (84 atoms, 6 steps) to 14 s (83 atoms, 17 steps) on one H100 GPU, summing to 39 s.", "r²SCAN+U single point, 2 runs (28 atoms, spin-polarised): 11 s (24 k-points) and 29 s (81 k-points) on 4 vCPUs (AMD EPYC 9R45).", "r²SCAN+U single point (83 atoms, 3×3×3 k-mesh, spin-polarised): 62 s on 16 vCPUs (AMD EPYC).", "r²SCAN+U relaxation in a fixed cell, 12 runs (83 atoms, 8 k-points, spin-polarised): from 4.0 min (16 steps) to 9.9 min (25 steps) on 16 vCPUs (Intel Xeon), summing to 78 min.", "Together these used 21 vCPU-hours and 39 s of an H100.", "Its runs, timed or not, include those on the perfect crystal, but not any shared ones behind its element's energy."]}}